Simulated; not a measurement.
{"formula": "La2Zn3Ga5", "space_group": "Ibam", "property": "plasma frequency and Fermi velocity", "method": {"name": "r²SCAN", "program": "The DFT code and BoltzTraP2 26.3.1", "known_error": "In our tests on 28 metals, its plasma frequencies missed the measured ones by 13% in the median and were mostly too high, most of all in the magnets Fe and FeSn, at 1.7 and 2.6 times the measured."}, "notes": ["BoltzTraP2 interpolated the bands from 4385 irreducible k-points. The sums over the Fermi surface are at 300 K, without spin–orbit coupling. The plasma frequency is Drude's, unscreened. All electrons are taken to have one mean free path λ, which isn't calculated. Correlations that make electrons heavier are left out."], "values": {"plasma_frequency_eV": 4.0, "rms_fermi_velocity_1e5_m_per_s": 7.13, "resistivity_times_mean_free_path_1e-16_ohm_m2": 24.0, "lowest_plasma_frequency_eV": 3.35, "highest_plasma_frequency_eV": 4.56, "resistivity_times_mean_free_path_along_best_axis_1e-16_ohm_m2": 19.8, "resistivity_times_mean_free_path_along_worst_axis_1e-16_ohm_m2": 29.3}, "structure": {"cell": {"a": 10.486, "b": 12.245, "c": 6.112}, "sites": [["La", "8j", 0.2469, 0.3746, 0], ["Zn", "4a", 0, 0, 0.25], ["Zn", "8j", 0.1286, 0.6266, 0], ["Ga", "4b", 0.5, 0, 0.25], ["Ga", "8g", 0, 0.2459, 0.25], ["Ga", "8j", 0.1366, 0.121, 0]], "relaxed_in": "r²SCAN", "starting_structure": "a calculated one from the Alexandria database"}, "ground_state": {"method": "r²SCAN", "program": "dft", "energy_above_hull_meV_per_atom": 0, "magnetic_order": "none"}, "notes_on_the_results": {"notes": ["The plasma frequency is 4.56 eV along c, 4.00 along b and 3.35 along a, with a root mean square of 4.00. On their own k-mesh, these sums have 0.24 states per eV and atom at the Fermi level.", "The resistivity times λ is 19.8 × 10⁻¹⁶ Ω m² along c, 24.7 along b and 29.3 along a, with a harmonic mean of 24.0."]}, "run_times": {"this_property": ["r²SCAN single point with band energies, 13 runs (20 atoms, 144 k-points): from 17 s (bands at 51 k-points) to 4.0 min (bands at 1,718 k-points) on 16 vCPUs, summing to 22 min.", "BoltzTraP2, band interpolation and Boltzmann transport, 5 runs (20 atoms): from 4 s (6 bands, 51 irreducible k-points) to 18 s (7 bands, 1,718 irreducible k-points) on 4 vCPUs (AMD EPYC), summing to 40 s.", "BoltzTraP2, band interpolation and Boltzmann transport (20 atoms, 7 bands, 4,385 irreducible k-points): 59 s on 32 vCPUs (AMD EPYC).", "Together these used 6.6 vCPU-hours."]}}